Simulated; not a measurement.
{"material": "β-Al₀.₅Ga₁.₅O₃/β-Al₁.₂₅Ga₀.₇₅O₃ on β-Al₁.₂₅Ga₀.₇₅O₃(−201)", "family": "junctions of β-Ga₂O₃'s alloys", "design": {"substrate": "beta-Al1.25Ga0.75O3", "face": "-201", "first": "beta-Al0.5Ga1.5O3", "second": "beta-Al1.25Ga0.75O3"}, "junction": "β-Al₀.₅Ga₁.₅O₃/β-Al₁.₂₅Ga₀.₇₅O₃ on β-Al₁.₂₅Ga₀.₇₅O₃(−201)", "structure": "β-gallia", "substrate": "β-Al₁.₂₅Ga₀.₇₅O₃", "face": "(−201)", "method": {"program": "dft", "version": "0.2.0 for most permittivities and relaxations of superlattices", "settings": "PAW at 520 eV. Each layer is relaxed in r²SCAN as a strained bulk crystal. Its band edges are those of a dielectric-dependent hybrid, which is PBE0 with its share of exact exchange set once to the inverse of the layer's electronic permittivity in r²SCAN. r²SCAN adds the shifts from a finer k-mesh and from spin–orbit coupling. The potentials at the atoms of an r²SCAN superlattice line up the two layers, whose middles are held while the interfaces relax, and the barriers are the mean of its two interfaces'."}, "check_against_measurements": {"summary": "The barrier for electrons was compared with 10 measured junctions of β-(Al,Ga)₂O₃ on β-Ga₂O₃ (Bhuiyan et al., 2020, 2021 and 2023; Wakabayashi et al., 2018), each a valence offset from photoemission plus measured gaps, with up to 52% Al, which was rounded to eighths. Its mean error was 0.07 eV in a value and 0.12 eV in a change between two junctions, but nine of the ten come from one laboratory and are uncertain by 0.15 to 0.2 eV, and four are on (100), which isn't offered here since its calculated value depends by up to 0.2 eV on where the alloy's cell is cut. The barrier for holes, on which the type of alignment rests, failed its check, and the face's effect, alloys with In or more Al, other substrates and the gaps are unchecked.", "properties": {"barrier for electrons": {"bar": "met", "least_change_taken_as_resolved": "0.2 eV"}}, "failed": {"barrier for holes": "an error in a change of 0.133 eV, against a bar of 0.06 and 0.125 for predicting no change"}}, "warnings": "An alloy is one small ordered cell, the interfaces are undoped, and the atoms don't vibrate. Whether a layer could be grown, or would relax its strain, separate or take another structure, is untested.", "definitions": "The barrier for electrons is the second layer's conduction edge less the first's, and that for holes is the first's valence edge less the second's. Of the four methods, the last is the result, and the only one that the check against measurements speaks of. The substrate only sets the lattice in the plane. Strain is positive under tension, against a lattice that in an alloy is interpolated linearly between calculated ones.", "barriers_from_the_first_layer_into_the_second_eV": {"r²SCAN": {"electrons": 0.684, "holes": 0.04}, "HSE06": {"electrons": 0.648, "holes": 0.071}, "dielectric-dependent hybrid": {"electrons": 0.749, "holes": 0.255}, "that hybrid with spin–orbit coupling": {"electrons": 0.748, "holes": 0.255}}, "calculated_alignment": "straddling (type I)", "layers": [{"material": "β-Al₀.₅Ga₁.₅O₃", "is_an_ordered_model_of_an_alloy": true, "strains_along_the_cell_vectors_in_the_plane_percent": [-1.41, -1.63], "principal_strains_in_the_plane_percent": [-1.63, -1.41], "strain_along_the_growth_percent": 1.06, "mean_bonds_A": {"Al–O": 1.926, "Ga–O": 1.975, "Ga–O in tetrahedra": 1.835}, "electronic_permittivity_r2scan": 3.54, "share_of_exact_exchange": 0.283, "orbitals_of_the_edges_r2scan": {"valence": {"O 2p": 0.984, "Ga 4p": 0.005, "Ga 3d": 0.006}, "conduction": {"O 2s": 0.309, "O 2p": 0.048, "Al 3s": 0.071, "Ga 4s": 0.554, "Ga 4p": 0.017}}, "gap_eV": {"r²SCAN": 3.481, "HSE06": 4.624, "dielectric-dependent hybrid": 5.7, "that hybrid with spin–orbit coupling": 5.701}, "structure_before_relaxing_A": {"symbols": ["O", "O", "O", "O", "O", "O", "O", "O", "O", "O", "O", "O", "Al", "Ga", "Al", "Ga", "Ga", "Ga", "Ga", "Ga"], "cell": [[14.392992, 0.0, 0.0], [0.0, 2.958, 0.0], [3.429659, 0.0, 4.69483]], "positions": [[3.234224, 0.0, 1.018778], [10.43072, 1.479, 1.018778], [12.772674, 0.0, 1.032863], [5.576177, 1.479, 1.032863], [8.047784, 0.0, 1.24413], [15.24428, 1.479, 1.24413], [9.774867, 0.0, 3.4507], [2.578371, 1.479, 3.4507], [5.049978, 0.0, 3.661968], [12.246474, 1.479, 3.661968], [14.588428, 0.0, 3.676052], [7.391931, 1.479, 3.676052], [4.914195, 0.0, 0.028169], [12.110691, 1.479, 0.028169], [12.908456, 0.0, 4.666661], [5.71196, 1.479, 4.666661], [14.418042, 0.0, 1.80751], [7.221546, 1.479, 1.80751], [3.40461, 0.0, 2.887321], [10.601106, 1.479, 2.887321]]}, "structure_after_relaxing_A": {"symbols": ["O", "O", "O", "O", "O", "O", "O", "O", "O", "O", "O", "O", "Al", "Ga", "Al", "Ga", "Ga", "Ga", "Ga", "Ga"], "cell": [[14.392992, 0.0, 0.0], [0.0, 2.958, 0.0], [3.368339, 0.0, 4.701295]], "positions": [[3.278658, 0.0, 0.986175], [10.358812, 1.479, 1.014292], [12.723754, 0.0, 1.079519], [5.559871, 1.479, 0.979426], [8.059328, 0.0, 1.21389], [15.240535, 1.479, 1.241788], [9.702003, 0.0, 3.487405], [2.520796, 1.479, 3.459507], [5.037577, 0.0, 3.621776], [12.20146, 1.479, 3.721869], [14.482673, 0.0, 3.71512], [7.40252, 1.479, 3.687003], [4.941981, 0.0, -0.00828], [12.092618, 1.479, 0.023964], [12.81935, 0.0, 4.709575], [5.668713, 1.479, 4.677331], [14.368417, 0.0, 1.863293], [7.181866, 1.479, 1.828006], [3.392914, 0.0, 2.838002], [10.579466, 1.479, 2.873289]]}}, {"material": "β-Al₁.₂₅Ga₀.₇₅O₃", "is_an_ordered_model_of_an_alloy": true, "strains_along_the_cell_vectors_in_the_plane_percent": [0.0, 0.0], "principal_strains_in_the_plane_percent": [0.0, 0.0], "strain_along_the_growth_percent": -0.06, "mean_bonds_A": {"Al–O": 1.931, "Al–O in tetrahedra": 1.783, "Ga–O in tetrahedra": 1.837}, "electronic_permittivity_r2scan": 3.25, "share_of_exact_exchange": 0.308, "orbitals_of_the_edges_r2scan": {"valence": {"O 2p": 0.98, "Al 3p": 0.006, "Ga 4p": 0.006}, "conduction": {"O 2s": 0.308, "O 2p": 0.065, "Al 3s": 0.234, "Al 3p": 0.005, "Ga 4s": 0.379, "Ga 4p": 0.009}}, "gap_eV": {"r²SCAN": 4.205, "HSE06": 5.343, "dielectric-dependent hybrid": 6.704, "that hybrid with spin–orbit coupling": 6.704}, "structure_before_relaxing_A": {"symbols": ["O", "O", "O", "O", "O", "O", "O", "O", "O", "O", "O", "O", "Al", "Al", "Al", "Al", "Al", "Ga", "Ga", "Ga"], "cell": [[14.392992, 0.0, 0.0], [0.0, 2.958, 0.0], [3.356877, 0.0, 4.594288]], "positions": [[3.21843, 0.0, 0.99696], [10.414926, 1.479, 0.99696], [12.756661, 0.0, 1.010743], [5.560165, 1.479, 1.010743], [8.028497, 0.0, 1.217486], [15.224993, 1.479, 1.217486], [9.721372, 0.0, 3.376801], [2.524876, 1.479, 3.376801], [4.993208, 0.0, 3.583544], [12.189704, 1.479, 3.583544], [14.531439, 0.0, 3.597327], [7.334943, 1.479, 3.597327], [4.913759, 0.0, 0.027566], [12.110255, 1.479, 0.027566], [12.83611, 0.0, 4.566722], [5.639614, 1.479, 4.566722], [14.390021, 0.0, 1.768801], [7.193524, 1.479, 1.768801], [3.359848, 0.0, 2.825487], [10.556345, 1.479, 2.825487]]}, "structure_after_relaxing_A": {"symbols": ["O", "O", "O", "O", "O", "O", "O", "O", "O", "O", "O", "O", "Al", "Al", "Al", "Al", "Al", "Ga", "Ga", "Ga"], "cell": [[14.392992, 0.0, 0.0], [0.0, 2.958, 0.0], [3.371488, 0.0, 4.591321]], "positions": [[3.213104, 0.0, 0.978586], [10.453659, 1.479, 0.957047], [12.804857, 0.0, 0.971766], [5.528813, 1.479, 0.986567], [8.090996, 0.0, 1.1694], [15.208325, 1.479, 1.220449], [9.678705, -0.0, 3.413154], [2.48955, 1.479, 3.399116], [5.014327, -0.0, 3.645226], [12.228328, 1.479, 3.604377], [14.536951, 0.0, 3.568071], [7.32262, 1.479, 3.627262], [4.88252, 0.0, 0.008225], [12.11879, 1.479, 0.01026], [12.887188, 0.0, 4.5588], [5.641974, 1.479, 4.615317], [14.390964, 0.0, 1.763645], [7.18686, 1.479, 1.763884], [3.386939, 0.0, 2.830987], [10.579333, 1.479, 2.821074]]}}], "superlattice": {"thicknesses_A": {"β-Al₀.₅Ga₁.₅O₃": 14.1, "β-Al₁.₂₅Ga₀.₇₅O₃": 13.8}, "atoms_held": [1, 4, 7, 10, 13, 16, 19, 22, 25, 28, 31, 34, 37, 40, 43, 46, 49, 52, 55, 58, 61, 64, 67, 70, 73, 76, 79, 82, 85, 88, 91, 94, 97, 100, 103, 106, 109, 112, 115, 118], "structure_before_relaxing_A": {"symbols": ["O", "O", "O", "O", "O", "O", "O", "O", "O", "O", "O", "O", "O", "O", "O", "O", "O", "O", "O", "O", "O", "O", "O", "O", "O", "O", "O", "O", "O", "O", "O", "O", "O", "O", "O", "O", "Al", "Al", "Al", "Ga", "Ga", "Ga", "Al", "Al", "Al", "Ga", "Ga", "Ga", "Ga", "Ga", "Ga", "Ga", "Ga", "Ga", "Ga", "Ga", "Ga", "Ga", "Ga", "Ga", "O", "O", "O", "O", "O", "O", "O", "O", "O", "O", "O", "O", "O", "O", "O", "O", "O", "O", "O", "O", "O", "O", "O", "O", "O", "O", "O", "O", "O", "O", "O", "O", "O", "O", "O", "O", "Al", "Al", "Al", "Al", "Al", "Al", "Al", "Al", "Al", "Al", "Al", "Al", "Al", "Al", "Al", "Ga", "Ga", "Ga", "Ga", "Ga", "Ga", "Ga", "Ga", "Ga"], "cell": [[14.392992, 0.0, 0.0], [0.0, 2.958, 0.0], [5.826489, 0.0, 27.877848]], "positions": [[3.278658, 0.0, 0.986175], [6.646997, 0.0, 5.68747], [10.015336, 0.0, 10.388765], [10.358812, 1.479, 1.014292], [13.727151, 1.479, 5.715587], [2.702498, 1.479, 10.416882], [12.723754, 0.0, 1.079519], [1.699101, 0.0, 5.780814], [5.06744, 0.0, 10.482109], [5.559871, 1.479, 0.979426], [8.92821, 1.479, 5.680721], [12.296549, 1.479, 10.382016], [8.059328, 0.0, 1.21389], [11.427667, 0.0, 5.915185], [14.796006, 0.0, 10.61648], [0.847543, 1.479, 1.241788], [4.215882, 1.479, 5.943083], [7.584221, 1.479, 10.644378], [9.702003, 0.0, 3.487405], [13.070342, 0.0, 8.1887], [16.438681, 0.0, 12.889995], [2.520796, 1.479, 3.459507], [5.889135, 1.479, 8.160802], [9.257474, 1.479, 12.862097], [5.037577, 0.0, 3.621776], [8.405916, 0.0, 8.323071], [11.774255, 0.0, 13.024366], [12.20146, 1.479, 3.721869], [15.569799, 1.479, 8.423164], [4.545146, 1.479, 13.124459], [14.482673, 0.0, 3.71512], [3.45802, 0.0, 8.416415], [6.826359, 0.0, 13.11771], [7.40252, 1.479, 3.687003], [10.770859, 1.479, 8.388298], [14.139198, 1.479, 13.089593], [10.76847, 0.0, 27.869568], [8.31032, 0.0, 4.693015], [11.678659, 0.0, 9.39431], [12.092618, 1.479, 0.023964], [1.067965, 1.479, 4.725259], [4.436304, 1.479, 9.426554], [12.81935, 0.0, 4.709575], [16.187689, 0.0, 9.41087], [5.163036, 0.0, 14.112165], [5.668713, 1.479, 4.677331], [9.037052, 1.479, 9.378626], [12.405391, 1.479, 14.079921], [14.368417, 0.0, 1.863293], [3.343764, 0.0, 6.564588], [6.712103, 0.0, 11.265883], [7.181866, 1.479, 1.828006], [10.550205, 1.479, 6.529301], [13.918544, 1.479, 11.230596], [3.392914, 0.0, 2.838002], [6.761253, 0.0, 7.539297], [10.129592, 0.0, 12.240592], [10.579466, 1.479, 2.873289], [13.947805, 1.479, 7.574584], [2.923152, 1.479, 12.275879], [13.318121, 0.0, 15.082471], [16.689609, 0.0, 19.673792], [5.668105, 0.0, 24.265113], [6.165684, 1.479, 15.060932], [9.537172, 1.479, 19.652253], [12.90866, 1.479, 24.243574], [8.516882, 0.0, 15.075651], [11.88837, 0.0, 19.666972], [15.259858, 0.0, 24.258293], [15.63383, 1.479, 15.090452], [4.612326, 1.479, 19.681773], [7.983814, 1.479, 24.273094], [3.803021, 0.0, 15.273285], [7.174509, 0.0, 19.864606], [10.545997, 0.0, 24.455927], [10.92035, 1.479, 15.324334], [14.291838, 1.479, 19.915655], [17.663326, 1.479, 24.506976], [5.39073, 0.0, 17.517039], [8.762218, 0.0, 22.10836], [12.133706, 0.0, 26.699681], [12.594567, 1.479, 17.503001], [15.966055, 1.479, 22.094322], [19.337543, 1.479, 26.685643], [15.119344, 0.0, 17.749111], [18.490832, 0.0, 22.340432], [7.469328, 0.0, 26.931753], [7.940353, 1.479, 17.708262], [11.311841, 1.479, 22.299583], [14.683329, 1.479, 26.890904], [10.248976, 0.0, 17.671956], [13.620464, 0.0, 22.263277], [16.991952, 0.0, 26.854598], [17.427637, 1.479, 17.731147], [6.406133, 1.479, 22.322468], [9.777621, 1.479, 26.913789], [14.987537, 0.0, 14.11211], [3.966033, 0.0, 18.703431], [7.337521, 0.0, 23.294752], [7.830815, 1.479, 14.114145], [11.202303, 1.479, 18.705466], [14.573791, 1.479, 23.296787], [8.599213, 0.0, 18.662685], [11.970701, 0.0, 23.254006], [15.342189, 0.0, 27.845327], [15.746991, 1.479, 18.719202], [19.118479, 1.479, 23.310523], [2.270486, 1.479, 0.023996], [10.102989, 0.0, 15.86753], [13.474477, 0.0, 20.458851], [16.845965, 0.0, 25.050172], [17.291877, 1.479, 15.867769], [6.270373, 1.479, 20.45909], [9.641861, 1.479, 25.050411], [13.491956, 0.0, 16.934872], [16.863444, 0.0, 21.526193], [5.84194, 0.0, 26.117514], [6.291358, 1.479, 16.924959], [9.662846, 1.479, 21.51628], [13.034334, 1.479, 26.107601]]}, "structure_after_relaxing_A": {"symbols": ["O", "O", "O", "O", "O", "O", "O", "O", "O", "O", "O", "O", "O", "O", "O", "O", "O", "O", "O", "O", "O", "O", "O", "O", "O", "O", "O", "O", "O", "O", "O", "O", "O", "O", "O", "O", "Al", "Al", "Al", "Ga", "Ga", "Ga", "Al", "Al", "Al", "Ga", "Ga", "Ga", "Ga", "Ga", "Ga", "Ga", "Ga", "Ga", "Ga", "Ga", "Ga", "Ga", "Ga", "Ga", "O", "O", "O", "O", "O", "O", "O", "O", "O", "O", "O", "O", "O", "O", "O", "O", "O", "O", "O", "O", "O", "O", "O", "O", "O", "O", "O", "O", "O", "O", "O", "O", "O", "O", "O", "O", "Al", "Al", "Al", "Al", "Al", "Al", "Al", "Al", "Al", "Al", "Al", "Al", "Al", "Al", "Al", "Ga", "Ga", "Ga", "Ga", "Ga", "Ga", "Ga", "Ga", "Ga"], "cell": [[14.392992, 0.0, 0.0], [0.0, 2.958, 0.0], [5.826489, 0.0, 27.877848]], "positions": [[3.23804, 0.0, 0.99925], [6.646997, 0.0, 5.68747], [10.01001, 0.0, 10.394068], [10.366602, 1.479, 1.008241], [13.727151, 1.479, 5.715587], [2.705325, 1.479, 10.416193], [12.733563, 0.0, 1.07366], [1.699101, 0.0, 5.780814], [5.072293, 0.0, 10.487958], [5.541774, 1.479, 1.011924], [8.92821, 1.479, 5.680721], [12.294086, 1.479, 10.377345], [8.056811, 0.0, 1.212337], [11.427667, 0.0, 5.915185], [14.79832, 0.0, 10.615413], [0.896596, 1.479, 1.23212], [4.215882, 1.479, 5.943083], [7.577633, 1.479, 10.634601], [9.700175, 0.0, 3.47994], [13.070342, 0.0, 8.1887], [16.450044, 0.0, 12.887898], [2.527003, 1.479, 3.47392], [5.889135, 1.479, 8.160802], [9.201901, 1.479, 12.864239], [5.04033, 0.0, 3.623662], [8.405916, 0.0, 8.323071], [11.730853, 0.0, 13.031926], [12.20029, 1.479, 3.724316], [15.569799, 1.479, 8.423164], [4.58149, 1.479, 13.096943], [14.485537, 0.0, 3.702785], [3.45802, 0.0, 8.416415], [6.890476, 0.0, 13.129896], [7.404059, 1.479, 3.689947], [10.770859, 1.479, 8.388298], [14.119541, 1.479, 13.075275], [10.735208, 0.0, 27.91487], [8.31032, 0.0, 4.693015], [11.675128, 0.0, 9.394588], [12.08546, 1.479, 0.013653], [1.067965, 1.479, 4.725259], [4.441321, 1.479, 9.429343], [12.821198, 0.0, 4.706139], [16.187689, 0.0, 9.41087], [5.21816, 0.0, 14.07384], [5.669177, 1.479, 4.680669], [9.037052, 1.479, 9.378626], [12.365034, 1.479, 14.083608], [14.393059, 0.0, 1.841808], [3.343764, 0.0, 6.564588], [6.720238, 0.0, 11.276847], [7.18292, 1.479, 1.834236], [10.550205, 1.479, 6.529301], [13.915036, 1.479, 11.217815], [3.391903, 0.0, 2.850674], [6.761253, 0.0, 7.539297], [10.081931, 0.0, 12.250333], [10.583424, 1.479, 2.873221], [13.947805, 1.479, 7.574584], [2.939126, 1.479, 12.271445], [13.363827, 0.0, 15.068557], [16.689609, 0.0, 19.673792], [5.672416, 0.0, 24.262789], [6.159041, 1.479, 15.068081], [9.537172, 1.479, 19.652253], [12.905776, 1.479, 24.243825], [8.509382, 0.0, 15.078292], [11.88837, 0.0, 19.666972], [15.254902, 0.0, 24.252127], [15.65498, 1.479, 15.056387], [4.612326, 1.479, 19.681773], [7.985506, 1.479, 24.27878], [3.807697, 0.0, 15.275183], [7.174509, 0.0, 19.864606], [10.542704, 0.0, 24.456119], [10.873872, 1.479, 15.337874], [14.291838, 1.479, 19.915655], [17.666225, 1.479, 24.514493], [5.392681, 0.0, 17.524909], [8.762218, 0.0, 22.10836], [12.12489, 0.0, 26.700447], [12.591135, 1.479, 17.490536], [15.966055, 1.479, 22.094322], [19.396246, 1.479, 26.689882], [15.117792, 0.0, 17.747126], [18.490832, 0.0, 22.340432], [7.513635, 0.0, 26.930042], [7.941887, 1.479, 17.706785], [11.311841, 1.479, 22.299583], [14.649004, 1.479, 26.918706], [10.246822, 0.0, 17.682129], [13.620464, 0.0, 22.263277], [16.928558, 0.0, 26.841941], [17.426666, 1.479, 17.728143], [6.406133, 1.479, 22.322468], [9.800136, 1.479, 26.928095], [15.024193, 0.0, 14.064752], [3.966033, 0.0, 18.703431], [7.340741, 0.0, 23.294222], [7.835365, 1.479, 14.121987], [11.202303, 1.479, 18.705466], [14.568824, 1.479, 23.293517], [8.598076, 0.0, 18.666799], [11.970701, 0.0, 23.254006], [15.287808, 0.0, 27.884836], [15.746751, 1.479, 18.715883], [19.118479, 1.479, 23.310523], [2.314402, 1.479, 0.023957], [10.078911, 0.0, 15.885521], [13.474477, 0.0, 20.458851], [16.836518, 0.0, 25.04116], [17.292989, 1.479, 15.861375], [6.270373, 1.479, 20.45909], [9.645682, 1.479, 25.063924], [13.494157, 0.0, 16.922528], [16.863444, 0.0, 21.526193], [5.892061, 0.0, 26.109864], [6.288333, 1.479, 16.926446], [9.662846, 1.479, 21.51628], [13.020328, 1.479, 26.110586]]}}, "run_times": ["r²SCAN relaxation of a strained layer in the DFT code, 2 runs (20 atoms): 19 to 39 s each on 16 vCPUs (AMD EPYC, Intel Xeon).", "r²SCAN bands and permittivity of a strained layer in the DFT code, 2 runs (20 atoms): 35 to 48 s each on 16 vCPUs (AMD EPYC).", "r²SCAN, HSE06, dielectric-dependent hybrid and spin–orbit levels of a strained layer in the DFT code, 2 runs (20 atoms): 53 to 88 s each on 16 vCPUs (AMD EPYC, Intel Xeon).", "r²SCAN relaxation of the superlattice (120 atoms): 44 s on 16 vCPUs (AMD EPYC)."]}